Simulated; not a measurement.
{"formula": "CaB2C6", "space_group": "Fmm2", "property": "band gap", "method": {"name": "HSE06, without phonons or spin–orbit coupling, but for the values that name the coupling", "program": "dft", "known_error": "In our tests on 150 semiconductors to which it gave 1 to 4 eV, HSE06 missed the measured gap by 0.3 eV on average, and was up to about 1 eV too narrow in ionic ones."}, "notes": ["HSE06's band edges were sought on its k-mesh, at points where the ground state's bands lie at or near their edges, and where its own levels pointed to a narrower gap. So a place that symmetry doesn't fix is usually taken from those bands, and is only rough.", "Coordinates of k are in the reciprocal axes of the conventional cell."], "structure": {"cell": {"a": 5.145, "b": 8.849, "c": 9.01}, "sites": [["Ca", "4a", 0, 0, 0], ["B", "8c", 0, 0.2422, 0.336], ["C", "8b", 0.25, 0.25, 0.0841], ["C", "8b", 0.25, 0.25, 0.4234], ["C", "8c", 0, 0.2483, 0.1648]], "relaxed_in": "r²SCAN", "starting_structure": "a calculated one from the Materials Project"}, "values": {"band_gap_eV": 1.02, "gap_type": "direct", "valence_top_at": "near k = (0.33, 0, 1)", "conduction_bottom_at": "near k = (0.33, 0, 1)", "least_direct_gap_eV": 1.02, "band_gap_with_spin_orbit_eV": 1.02}, "ground_state": {"method": "r²SCAN", "program": "dft", "energy_above_hull_meV_per_atom": 42, "band_gap_eV": 0.74, "magnetic_order": "none"}, "notes_on_the_results": {"notes": ["Spin–orbit coupling doesn't change the gap in r²SCAN on this structure, and so is taken not to change HSE06's."]}, "run_times": {"this_property": ["HSE06 single point with band energies (9 atoms, 135 k-points, bands at 7 k-points): 24 s on 16 vCPUs (AMD EPYC).", "r²SCAN+SOC single point with band energies (9 atoms, 135 k-points, with a search for the band edges over many further k-points): 15 s on 16 vCPUs (AMD EPYC).", "Together these used 10 vCPU-minutes.", "Of these, the runs added for a study of the band edges with spin–orbit coupling (methods run: r²SCAN+SOC) used 4.0 vCPU-minutes.", "A calculation may also rest on runs that weren't added for it."]}}